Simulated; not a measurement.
{"formula": "Ba4PNI2", "space_group": "P2/m", "property": "spin–orbit splittings at the band edges", "method": {"name": "r²SCAN with spin–orbit coupling", "program": "dft", "known_error": "In our tests on 11 semiconductors with no atom heavier than tellurium, r²SCAN's split-off energies were typically 5% under the measured ones (in Carrier and Wei, arXiv:cond-mat/0403409), while its gaps are usually too narrow, and its spin splittings have had only one test against measurement (Sakano et al., arXiv:1205.3005)."}, "notes": ["The bands, and so the gap, were made self-consistent with spin–orbit coupling, with no atom moved.", "The crystal has an inversion, which with time reversal keeps every level twofold, so no band's spins are split.", "Coordinates of k are in the reciprocal axes of the conventional cell.", "The remaining notes are on the crystal's structure and ground state.", "The gap in r²SCAN+rVV10 is typically 20 to 30% too narrow, by our tests."], "structure": {"cell": {"a": 7.698, "b": 4.468, "c": 8.699, "beta": 107.55}, "sites": [["Ba", "2m", 0.2892, 0, 0.8153], ["Ba", "2n", 0.2609, 0.5, 0.1874], ["P", "1a", 0, 0, 0], ["N", "1e", 0.5, 0.5, 0], ["I", "1f", 0, 0.5, 0.5], ["I", "1g", 0.5, 0, 0.5]], "relaxed_in": "r²SCAN+rVV10", "starting_structure": "a calculated one from the Alexandria database"}, "values": {"r²SCAN_gap_without_the_coupling_eV": 1.21, "r²SCAN_gap_with_the_coupling_eV": 1.2, "valence_top_at": "zone-boundary point k = (0.5, 0.5, −0.5)", "conduction_bottom_at": "Γ", "valence_spin_splitting_meV": 0, "valence_spin_splitting_coefficient_α_eV_Å": 0, "conduction_spin_splitting_meV": 0, "conduction_spin_splitting_coefficient_α_eV_Å": 0}, "ground_state": {"method": "r²SCAN+rVV10", "program": "dft", "energy_above_hull_meV_per_atom": 46, "magnetic_order": "none"}, "notes_on_the_results": {"notes": ["Without the coupling, the valence edge at the zone-boundary point k = (0.5, 0.5, −0.5) has three levels within 128 meV. With it, the second pair of levels there lies 112 meV lower than the first, and the third 154 meV lower. The closest fit to one threefold level has a split-off energy of 56 meV. That doesn't count as a value, since unrelated levels can fit an energy so far under their spread by chance.", "Without the coupling, the conduction edge isn't a threefold level that lies clear of the other bands, so it gets no split-off energy."]}, "run_times": {"this_property": ["r²SCAN single point, 2 runs (8 atoms): 8 s (32 k-points) and 17 s (140 k-points) on 4 vCPUs (Intel Xeon).", "r²SCAN single point with band energies (8 atoms, 32 k-points, bands at 96 k-points): 9 s on 16 vCPUs (Intel Xeon).", "r²SCAN single point with band energies, 2 runs (8 atoms, 32 k-points): 10 s (bands at 11 k-points) and 11 s (bands at 21 k-points) on 4 vCPUs (Intel Xeon).", "r²SCAN+SOC single point with band energies (8 atoms, 32 k-points, with a search for the band edges over many further k-points): 13 s on 16 vCPUs (Intel Xeon).", "Together these used 8.9 vCPU-minutes."]}}